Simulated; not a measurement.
{"formula": "MnS2", "space_group": "R-3m", "property": "relaxed structure and formation energy", "method": {"name": "r²SCAN+rVV10", "program": "dft", "known_error": "On layered crystals in our tests, it missed measured formation enthalpies by 0.08 eV per atom and volumes by 1.9% on average. Its competing phases and elements may have used any of our builds. Put on one zero, their energies agreed within 0.13 meV per atom in nine of ten, but about one magnetic run in fifty ended in another state."}, "notes": ["A learned potential took the relaxation's first steps, and DFT finished it. No distortion of lower symmetry was looked for, except any that an order of spins or orbitals brings, so the crystal may be unstable against one.", "The hull is built from a list of measured and predicted phases of these elements, in the same method. Most of those were relaxed by a learned potential and then loosely by DFT, which in a few left the potential's cell as it was.", "In our tests the cohesive energies of 22 transition metals missed by 0.4 eV per atom on average, and a compound carries its elements' errors in proportion.", "A label such as S1 counts that element's sites, in the structure's order.", "Without a U, the gap in r²SCAN+rVV10 of a compound with moments on an open d shell can be several times too narrow.", "r²SCAN+rVV10 can choose the wrong magnetic order, or give one to a crystal that really has none."], "caution": "Some of these results are doubtful; see the notes after them.", "values": {"formation_energy_eV_per_atom": -0.799, "energy_above_hull_meV_per_atom": 0, "cohesive_energy_eV_per_atom": 4.0, "band_gap_eV": 0.57, "gap_is_direct": false, "least_direct_gap_eV": 0.74, "density_g_per_cm3": 3.57, "volume_Å3_per_atom": 18.47, "magnetic_order": "antiferromagnetic", "kind_of_order_is_decided_in_this_method": false, "net_moment_μB_per_formula_unit": 0.0, "dimensions_of_bonding": 2, "is_polar": false, "nearest_neighbours_Å": {"Mn–S": 2.34}, "neighbours": {"Mn": "6 S at 2.34 Å [MnS₆ octahedron]", "S1": "3 Mn at 2.34 Å", "S2": "3 Mn at 2.34 Å"}, "shortest_distances_of_other_pairs_Å": {"Mn–Mn": 3.35}, "lowest_mixture_of_other_formulas": [{"formula": "Mn3S4", "space_group": "P-1", "share_of_atoms": 0.778, "formation_energy_eV_per_atom": -0.967, "structure_is_by_analogy": true}, {"formula": "S", "share_of_atoms": 0.222}], "energy_above_that_mixture_meV_per_atom": -46}, "measured": ["Measured on MnS2 (Pa-3): band gap 2.0 eV (approximate value quoted from Zhou et al.).", "Measured on MnS2 (hauerite, Pa-3): density 3.5 g/cm³ (specific gravity of mineral).", "Measured on MnS2 (Pa-3): density 3.46 g/cm³.", "Measured on MnS2 (hauserite, Pa-3): formation enthalpy -223.8 kJ/mol (298.15 K).", "Measured on MnS2 (hauerite, Pa-3): formation enthalpy -223.8 kJ/mol (298 K).", "Measured on MnS2 (Pa-3): volume 18.76 Å³/atom (diffraction)."], "structure": {"cell": {"a": 3.355, "c": 34.104}, "sites": [["Mn", "6c", 0, 0, 0.0825], ["S", "6c", 0, 0, 0.2124], ["S", "6c", 0, 0, 0.3776]], "relaxed_in": "r²SCAN+rVV10", "before_relaxation": {"source": "a calculated one from the Open Quantum Materials Database", "space_group": "R-3m", "cell": {"a": 3.323, "c": 36.808}, "sites": [["Mn", "6c", 0, 0, 0.0829], ["S", "6c", 0, 0, 0.2145], ["S", "6c", 0, 0, 0.3803]]}}, "notes_on_the_results": {"notes": ["Through its 6 S, Mn shares edges with 6 Mn.", "The strongest bonds, judged by their lengths, form layers, and the shortest contact between those is S–S at 3.59 Å.", "The formation energy is relative to antiferromagnetic δ-Mn (lower in r²SCAN+rVV10 than its usual form) and orthorhombic S₈.", "Another structure of this formula, one built by analogy with a form of VS₂, in space group P-3m1, lies 1 meV per atom below the crystal, which counts as a tie, and has nearly the same volume.", "The magnetic order is undecided, since the lowest states are too close to rank with confidence.", "The gap depends on the order: in r²SCAN+rVV10 and on the same k-points, another state, with a net moment of 3.0 μB per formula unit, has a gap that is 0.28 eV narrower.", "The band gap is indirect, from Γ to the zone-boundary point k = (0.5, 0, 0.5). The least direct gap lies at Γ. Here k is in the reciprocal axes of the conventional cell."]}, "run_times": {"relaxation_and_ground_state": ["The learned potential PET-OMat, first guess at the structure, which DFT may not use (6 atoms): 13 s on 4 vCPUs (Intel Xeon).", "r²SCAN+rVV10 single point, 15 runs (spin-polarised): from 4 s (6 atoms, 100 k-points) to 14 s (6 atoms, 512 k-points) on 4 vCPUs, summing to 2.2 min.", "r²SCAN+rVV10 single point, 5 runs (spin-polarised, light settings): from 4 s (12 atoms, 169 k-points) to 9 s (24 atoms, 32 k-points) on 16 vCPUs (Intel Xeon), summing to 34 s.", "r²SCAN+rVV10 relaxation, 6 runs (6 atoms, spin-polarised): from 4 s (196 k-points, 2 steps) to 14 s (196 k-points, 7 steps) on 16 vCPUs (Intel Xeon), summing to 49 s.", "r²SCAN+rVV10 single point with band energies (6 atoms, 432 k-points, bands at 112 k-points, spin-polarised): 8 s on 16 vCPUs (Intel Xeon).", "r²SCAN+rVV10 single point with band energies (6 atoms, 432 k-points, bands at 16 k-points, spin-polarised): 14 s on 4 vCPUs (Intel Xeon).", "Together these used 35 vCPU-minutes."]}}